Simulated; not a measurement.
{"formula": "MgGa2TeSe3", "space_group": "P1", "property": "lattice thermal conductivity", "of": {"temperature_K": 300}, "method": {"name": "the phonons' Boltzmann equation with three-phonon, four-phonon and isotope scattering, and wave-like tunnelling between branches, on forces from r²SCAN+rVV10", "program": "The DFT code, phono3py 4.13 and FourPhonon 1.3, with our own scripts for the force constants", "known_error": "In our test of r²SCAN near 300 K on 44 crystals that are bonded in three dimensions, it lay typically 13% above single crystals' measured values and 50% above polycrystals', and one in ten was off by a factor of 2."}, "notes": ["Te and Se are ordered here on sites with like surroundings, over which a real sample may mix them at random. The conductivity is the ordered model's. Scattering by disorder is left out, so the disordered alloy's may be several times lower, above all where it mixes unlike masses.", "The conductivity is a mean over directions, for the perfect lattice as it is at 0 K, whether or not that survives to this temperature.", "The force constants were fitted to the forces in 296 randomly displaced supercells, with Born charges found by perturbation theory with r²SCAN.", "The strongest bonds set the cubic forces' share, which says little of a loosely held atom.", "The carriers' medians are weighted by the heat that each mode carries, and that of the free path needn't be the product of the other two. These medians follow whichever modes still carry the heat, so more scattering can raise them.", "Branches are counted from the lowest at each wavevector.", "The phonons' mesh has 1,573 wavevectors, and a listed mode's share of the heat is that of all its equivalent wavevectors together. The modes nearest Γ also stand for the longer waves that the mesh misses, so their shares, and those of the lowest frequencies, depend on the mesh.", "Tunnelling between branches is in the conductivity, and is left out of the shares of the heat and of the medians.", "The grains' walls are taken to scatter every phonon. The values by axis within one grain include tunnelling.", "An element's sites are numbered in the order in which the structure lists them.", "Wavevectors q are in the reciprocal axes of the conventional cell.", "The values leave out spin–orbit coupling.", "The remaining notes are on the crystal's structure and ground state.", "The gap in r²SCAN+rVV10 is typically 20 to 30% too narrow, by our tests.", "With spin–orbit coupling a gap in r²SCAN+rVV10 is usually too narrow, so it needn't be nearer the real one than the gap without."], "structure": {"cell": {"a": 5.793, "b": 5.902, "c": 6.788, "alpha": 114.2, "beta": 114.46, "gamma": 91.08}, "sites": [["Mg", "1a", 0, 0, 0], ["Ga", "1a", 0.2162, 0.741, 0.4792], ["Ga", "1a", 0.4719, 0.5121, 0.9875], ["Te", "1a", 0.5948, 0.1405, 0.7038], ["Se", "1a", 0.0963, 0.6036, 0.7213], ["Se", "1a", 0.3761, 0.402, 0.2564], ["Se", "1a", 0.8447, 0.8723, 0.2533]], "relaxed_in": "r²SCAN+rVV10", "starting_structure": "a calculated one from the Open Quantum Materials Database"}, "values": {"conductivity_W_per_m_K": 6.1, "conductivity_by_axis_W_per_m_K": {"a": 5.3, "b": 5.3, "c": 7.3}, "principal_conductivities_W_per_m_K": [5.1, 5.4, 7.8], "isotopically_pure_conductivity_W_per_m_K": 6.2, "conductivity_in_100_nm_grains_W_per_m_K": 3.2, "conductivity_by_axis_within_one_100_nm_grain_W_per_m_K": {"a": 2.8, "b": 2.9, "c": 3.9}, "frequency_below_which_heat_is_carried_in_100_nm_grains_cm-1": {"50%": 45, "90%": 93}, "percent_of_heat_by_the_lowest_three_branches_in_100_nm_grains": 74, "lattice_thermal_diffusivity_mm2_per_s": 4.2, "isochoric_heat_capacity_MJ_per_m3_K": 1.45, "heat_carriers": {"median_free_path_nm": 83, "median_speed_km_per_s": 2.0, "median_lifetime_ps": 37, "percent_of_heat_capacity_that_carries_half_the_heat": 1.2}, "frequency_below_which_heat_is_carried_cm-1": {"50%": 36, "90%": 80}, "percent_of_heat_by_frequency_cm-1": {"0 to 10": 3, "10 to 20": 17, "20 to 30": 20, "30 to 40": 19, "40 to 50": 16, "50 to 60": 7, "60 to 70": 4, "70 to 80": 3, "80 to 90": 3, "90 to 100": 3, "over 100": 4}, "percent_of_heat_by_branch": {"1": 34, "2": 29, "3": 23, "4": 2, "5": 2, "6": 2, "7 to 21": 8}, "modes_that_carry_the_most_heat": [{"branch": 1, "at": "q = (1/13, 0, 0)", "equivalent_wavevectors": 2, "frequency_cm-1": 8, "speed_km_per_s": 2.5, "lifetime_ps": 350, "percent_of_heat": 1.8}, {"branch": 1, "at": "q = (0, 1/11, 0)", "equivalent_wavevectors": 2, "frequency_cm-1": 11, "speed_km_per_s": 2.7, "lifetime_ps": 230, "percent_of_heat": 1.4}, {"branch": 3, "at": "q = (1/13, 0, 0)", "equivalent_wavevectors": 2, "frequency_cm-1": 18, "speed_km_per_s": 3.6, "lifetime_ps": 130, "percent_of_heat": 1.4}, {"branch": 3, "at": "q = (0, 1/11, 0)", "equivalent_wavevectors": 2, "frequency_cm-1": 21, "speed_km_per_s": 3.6, "lifetime_ps": 120, "percent_of_heat": 1.3}, {"branch": 3, "at": "q = (0, 0, 1/11)", "equivalent_wavevectors": 2, "frequency_cm-1": 19, "speed_km_per_s": 3.5, "lifetime_ps": 120, "percent_of_heat": 1.2}, {"branch": 3, "at": "q = (1/13, 0, −1/11)", "equivalent_wavevectors": 2, "frequency_cm-1": 22, "speed_km_per_s": 4.0, "lifetime_ps": 89, "percent_of_heat": 1.1}, {"branch": 1, "at": "q = (1/13, 0, −1/11)", "equivalent_wavevectors": 2, "frequency_cm-1": 8, "speed_km_per_s": 1.9, "lifetime_ps": 340, "percent_of_heat": 1.0}, {"branch": 3, "at": "q = (0, 1/11, −1/11)", "equivalent_wavevectors": 2, "frequency_cm-1": 23, "speed_km_per_s": 4.0, "lifetime_ps": 74, "percent_of_heat": 1.0}], "heat_capacity_weighted_anharmonic_linewidth_percent_of_frequency": 0.86, "cubic_forces_at_classical_thermal_displacements_percent_of_harmonic": 19, "four_phonon_percent_of_heat_carrying_phonons_scattering": 7, "tunnelling_percent_of_conductivity": 1}, "ground_state": {"method": "r²SCAN+rVV10", "program": "dft", "energy_above_hull_meV_per_atom": 23, "magnetic_order": "none"}, "notes_on_the_results": {"notes": ["The direction of the lowest principal value lies 33° from a.", "The conductivity would be 8% higher without four-phonon scattering, and unchanged in the relaxation-time approximation.", "Our own correction for the longest sound waves, which phono3py's mesh samples poorly, gives 11% of the conductivity.", "By the fitted force constants, the lowest optical mode at Γ is 71 cm⁻¹, with 41% of its kinetic energy on Se (18% on Se1 and 13% on Se3), 37% on Te and 14% on Ga; and the lowest mode of the waves that double the cell, at q = (0, 1/2, 1/2), is 35 cm⁻¹, with 37% of its kinetic energy on Se (17% on Se2 and 16% on Se3), 32% on Te and 28% on Ga (16% on Ga1 and 12% on Ga2). Under 40 cm⁻¹ the fit can be off by tens of cm⁻¹, and can hide a weak instability. A mode can be low because its atoms are heavy, so these shares needn't show which atom is held most loosely.", "A separate calculation of its harmonic spectrum, by frozen waves, found no imaginary mode at its own wavevectors."]}, "run_times": {"this_property": ["Drawing of randomly displaced supercells: 2 s on 4 vCPUs (AMD EPYC).", "r²SCAN+rVV10 single point, 208 runs: from 5 s (35 atoms, 6 k-points) to 18 s (35 atoms, 12 k-points) on 16 vCPUs (AMD EPYC), summing to 37 min.", "r²SCAN+rVV10 single point, 92 runs: from 11 s (21 atoms, 9 k-points) to 20 s (28 atoms, 2×2×2 k-mesh) on 4 vCPUs (AMD EPYC), summing to 22 min.", "r²SCAN DFPT permittivity and Born charges with their ground state (7 atoms, 100 k-points, further k-points of its own for the field's response): 68 s on 16 vCPUs (AMD EPYC).", "phono3py and FourPhonon, phonon Boltzmann transport with three-phonon scattering and randomly sampled four-phonon processes, after a fit of force constants to given forces (7 atoms, 1,573 three-phonon q-points): 9.9 min on 16 vCPUs (AMD EPYC).", "Together these used 14 vCPU-hours."]}}